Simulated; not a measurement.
{"formula": "Ca2Ru2O7", "space_group": "Ima2", "property": "relaxed structure and formation energy", "method": {"name": "r²SCAN", "program": "dft", "known_error": "On oxides and halides in our tests, it missed measured formation enthalpies by 0.07 eV per atom and volumes by 1% on average. Its competing phases and elements may have used any of our builds. Put on one zero, their energies agreed within 0.13 meV per atom in nine of ten, but about one magnetic run in fifty ended in another state."}, "notes": ["A learned potential took the relaxation's first steps, and DFT finished it. No distortion of lower symmetry was looked for, except any that an order of spins or orbitals brings, so the crystal may be unstable against one.", "The hull is built from a list of measured and predicted phases of these elements, in the same method. Most of those were relaxed by a learned potential and then loosely by DFT, which in a few left the potential's cell as it was.", "In our tests the cohesive energies of 22 transition metals missed by 0.4 eV per atom on average, and a compound carries its elements' errors in proportion.", "A label such as Ca1 counts that element's sites, in the structure's order.", "The formation energy is relative to fcc Ca, hcp Ru and O₂ molecules.", "Its gap is called direct or indirect in the zone of the magnetic cell, which is twice as large as the crystal's primitive cell and folds its bands.", "The calculation leaves out spin–orbit coupling, which is strong on Ru, and can change or remove the moments, and with them the order and any gap.", "r²SCAN can choose the wrong magnetic order, or give one to a crystal that really has none."], "caution": "Some of these results are doubtful; see the notes after them.", "structure": {"cell": {"a": 10.087, "b": 7.385, "c": 7.158}, "sites": [["Ca", "4a", 0, 0, 0], ["Ca", "4b", 0.25, 0.2316, 0.2523], ["Ru", "4a", 0, 0, 0.5037], ["Ru", "4b", 0.25, 0.7497, 0.7536], ["O", "4b", 0.25, 0.6631, 0.5013], ["O", "8c", 0.0949, 0.229, 0.5], ["O", "8c", 0.1173, 0.57, 0.2031], ["O", "8c", 0.1186, 0.5609, 0.7931]], "relaxed_in": "r²SCAN", "before_relaxation": {"source": "a guess, made by putting other elements into another crystal's structure, and relaxing or resizing it with learned potentials", "space_group": "Imma", "cell": {"a": 7.106, "b": 10.046, "c": 7.36}, "sites": [["Ca", "4a", 0, 0, 0], ["Ca", "4c", 0.25, 0.25, 0.25], ["Ru", "4b", 0, 0, 0.5], ["Ru", "4d", 0.25, 0.25, 0.75], ["O", "4e", 0, 0.25, 0.8478], ["O", "8h", 0, 0.0969, 0.2693], ["O", "16j", 0.1991, 0.1161, 0.5703]]}}, "values": {"formation_energy_eV_per_atom": -1.983, "energy_above_hull_meV_per_atom": 0, "cohesive_energy_eV_per_atom": 5.31, "band_gap_eV": 0.5, "gap_is_direct": true, "least_direct_gap_eV": 0.5, "density_g_per_cm3": 4.91, "volume_Å3_per_atom": 12.12, "magnetic_order": "antiferromagnetic", "kind_of_order_is_decided_in_this_method": true, "net_moment_μB_per_formula_unit": 0.0, "dimensions_of_bonding": 3, "is_polar": true, "nearest_neighbours_Å": {"Ru–O": 1.89, "Ca–O": 2.22}, "neighbours": {"Ca1": "8 O (6 at 2.22 to 2.49 and 2 at 2.79 Å) [CaO₈ hexagonal bipyramid]", "Ca2": "8 O at 2.36 to 2.86 Å [1 more O at 3.42 Å]", "Ru1": "6 O (2 at 1.92, 2 at 1.94 and 2 at 1.98 Å) [RuO₆ octahedron, angles 81 to 98°]", "Ru2": "6 O (1 at 1.89, 3 at 1.92 and 2 at 1.94 Å) [RuO₆ octahedron, angles 84 to 96°]", "O1": "2 Ru at 1.89 and 1.92 Å (141° apart) and 2 Ca at 2.79 Å", "O2": "1 Ru at 1.94 Å and 3 Ca (1 at 2.22, 1 at 2.36 and 1 at 2.41 Å)", "O3": "2 Ru at 1.92 Å (139° apart) and 2 Ca at 2.49 and 2.86 Å", "O4": "2 Ru at 1.94 and 1.98 Å (133° apart) and 2 Ca at 2.46 and 2.55 Å"}, "shortest_distances_of_other_pairs_Å": {"Ca–Ru": 3.54, "Ca–Ca": 3.54, "Ru–Ru": 3.58}, "lowest_mixture_of_other_formulas": [{"formula": "CaRu2O6", "space_group": "Pnma", "share_of_atoms": 0.545, "formation_energy_eV_per_atom": -1.658, "structure_is_by_analogy": true}, {"formula": "Ca4Ru2O9", "space_group": "P2_1/c", "share_of_atoms": 0.455, "formation_energy_eV_per_atom": -2.36, "structure_is_by_analogy": true}], "energy_above_that_mixture_meV_per_atom": -6}, "notes_on_the_results": {"notes": ["The crystal's relaxation began in space group Imma with 22 atoms in the primitive cell, and didn't keep that symmetry.", "Through its 8 O, Ca1 shares edges with 4 Ca and 6 Ru, and corners with 2 Ca and 2 Ru. Through its 8 O, Ca2 shares edges with 6 Ca and 6 Ru. Through its 6 O, Ru1 shares edges with 6 Ca, and corners with 2 Ca and 4 Ru (Ru–O–Ru 133 to 139°). Through its 6 O, Ru2 shares edges with 6 Ca, and corners with 6 Ru (Ru–O–Ru 133 to 141°).", "Another structure of this formula, one from the Materials Project in space group Fd-3m, lies 9 meV per atom above the crystal.", "Without a U, the gap in r²SCAN of a compound with moments on an open d shell can be several times too narrow."]}, "run_times": {"relaxation_and_ground_state": ["The learned potential PET-MAD, first guess at the structure, which DFT may not use (22 atoms): 20 s on 4 vCPUs (AMD EPYC).", "r²SCAN single point, 2 runs (22 atoms): 17 s (5×5×5 k-mesh, light settings) and 21 s (45 k-points, spin-polarised) on 4 vCPUs (AMD EPYC).", "r²SCAN single point, 16 runs (spin-polarised): from 8 s (22 atoms, 5×5×5 k-mesh, light settings) to 43 s (44 atoms, 72 k-points) on 16 vCPUs (AMD EPYC), summing to 6.2 min.", "r²SCAN relaxation, 5 runs (spin-polarised): from 21 s (22 atoms, 144 k-points, 6 steps) to 2.8 min (44 atoms, 200 k-points, 3 steps) on 16 vCPUs, summing to 7.7 min.", "r²SCAN single point with band energies, 3 runs (44 atoms, 72 k-points, spin-polarised): from 65 s (bands at 12 k-points) to 2.4 min (bands at 70 k-points) on 16 vCPUs (AMD EPYC), summing to 5.0 min.", "Together these used 5.1 vCPU-hours."]}}